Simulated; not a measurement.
{"formula": "Li4(OH)3Br", "space_group": "P2_1/m", "property": "dielectric response", "method": {"name": "r²SCAN perturbation theory, at 0 K", "program": "dft"}, "notes": ["Harmonic stretches of bonds to H lie several per cent above the real ones.", "Any group that turns in the real crystal, and would add to the static permittivity, is held here in one orientation.", "The indices and the reflectance, at normal incidence, hold well below the gap and above the vibrations, and the polarisability is by Clausius and Mossotti's relation. A single permittivity is a mean over directions, and the single index and the reflectance follow from the mean electronic permittivity. The principal indices are listed lowest first, and the birefringence is their spread.", "Tensors have x along a and y in the plane of a and b, and a Born tensor is that of the atom at its site's listed position, with a row for each direction of the field. An element's sites are numbered in the structure's order.", "The listed frequencies are harmonic, at Γ and transverse, with each degenerate set given once. Stability away from Γ wasn't calculated.", "The remaining notes are on the crystal's structure and ground state.", "The gap in r²SCAN is typically 20 to 30% too narrow, by our tests."], "structure": {"cell": {"a": 5.385, "b": 7.536, "c": 6.489, "beta": 93.14}, "sites": [["Li", "2e", 0.0732, 0.25, 0.4226], ["Li", "2e", 0.4007, 0.25, 0.19], ["Li", "4f", 0.3503, 0.5216, 0.6339], ["O", "2e", 0.7543, 0.25, 0.2669], ["O", "4f", 0.2896, 0.0552, 0.3539], ["H", "2e", 0.8351, 0.25, 0.1378], ["H", "4f", 0.1948, 0.5301, 0.272], ["Br", "2e", 0.1704, 0.25, 0.8339]], "relaxed_in": "r²SCAN", "starting_structure": "a measured one from the Crystallography Open Database"}, "values": {"static_permittivity": 4.63, "electronic_permittivity": 2.34, "ionic_permittivity": 2.3, "refractive_index": 1.53, "principal_refractive_indices": [1.525, 1.526, 1.535], "birefringence": 0.01, "reflectance_below_the_gap": 0.044, "electronic_polarisability_Å3_per_formula_unit": 9.68, "static_permittivity_tensor": [[5.09, 0, -0.17], [0, 4.54, 0], [-0.17, 0, 4.27]], "electronic_permittivity_tensor": [[2.34, 0, -0.01], [0, 2.33, 0], [-0.01, 0, 2.35]], "born_charges_e": [{"site": "Li1", "mean": 0.97, "tensor": [[0.86, 0, 0.03], [0, 0.92, 0], [0.04, 0, 1.13]]}, {"site": "Li2", "mean": 0.96, "tensor": [[0.97, 0, 0.1], [0, 0.87, 0], [0.1, 0, 1.03]]}, {"site": "Li3", "mean": 0.97, "tensor": [[0.99, 0.11, -0.05], [0.08, 1.01, -0.05], [-0.06, -0.01, 0.91]]}, {"site": "O1", "mean": -1.3, "tensor": [[-1.39, 0, -0.1], [0, -1.41, 0], [-0.02, 0, -1.1]]}, {"site": "O2", "mean": -1.33, "tensor": [[-1.37, 0.06, 0.05], [0.03, -1.28, 0.1], [0.03, 0.08, -1.33]]}, {"site": "H1", "mean": 0.36, "tensor": [[0.39, 0, -0.05], [0, 0.36, 0], [-0.08, 0, 0.32]]}, {"site": "H2", "mean": 0.36, "tensor": [[0.43, -0.08, 0.02], [-0.1, 0.38, 0.04], [0.03, 0.04, 0.27]]}, {"site": "Br", "mean": -0.99, "tensor": [[-0.94, 0, -0.03], [0, -0.95, 0], [-0.05, 0, -1.09]]}], "infrared_active_frequencies_cm-1": [93, 97, 148, 158, 178, 217, 289, 305, 310, 352, 361, 406, 415, 419, 438, 446, 481, 483, 527, 544, 594, 623, 673, 686, 690, 742, 789, 3749, 3773, 3778], "permittivity_that_each_adds": [0.31, 0.16, 0.15, 0.07, 0.01, 0.0, 0.0, 0.02, 0.02, 0.02, 0.0, 0.0, 0.01, 0.04, 0.04, 0.47, 0.37, 0.28, 0.02, 0.03, 0.04, 0.1, 0.02, 0.0, 0.05, 0.03, 0.01, 0.0, 0.0, 0.0], "other_optical_frequencies_cm-1": [64, 73, 80, 129, 148, 197, 202, 257, 274, 304, 311, 330, 350, 374, 377, 386, 403, 456, 470, 476, 509, 530, 551, 577, 592, 677, 693, 717, 728, 801, 3747, 3774, 3776], "highest_polar_longitudinal_frequency_cm-1": 3783}, "ground_state": {"method": "r²SCAN", "program": "dft", "energy_above_hull_meV_per_atom": 0, "magnetic_order": "none"}, "notes_on_the_results": {"notes": ["Of the 2.30 that the ions add to the mean permittivity, 0.47 comes from the vibration at 446 cm⁻¹ (kinetic energy 63% Li and 36% O), 0.37 from that at 481 cm⁻¹ (63% Li and 35% O) and 0.31 from that at 93 cm⁻¹ (49% Br, 31% O and 18% Li). The polar vibrations' mean frequency, weighted by what each adds and taken over inverse squares, is 182 cm⁻¹.", "The lowest optical vibration's kinetic energy is 99% Br, and the highest one's 94% H.", "The structure's symmetry forbids piezoelectricity."], "on_the_method": {"known_error": "In our tests against measurements, in r²SCAN, electronic permittivities of main-group and closed-shell compounds were typically 4% too high (65 crystals), and static ones under 20 were 4% off (85, mostly measured at room temperature), but no tested crystal was molecular or hydrogen-bonded."}}, "run_times": {"this_property": ["r²SCAN DFPT Γ-point phonons, permittivity and Born charges with their ground state (22 atoms, 36 k-points, further k-points of its own for the field's response): 29 s on 16 vCPUs (AMD EPYC)."]}}